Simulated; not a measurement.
{"formula": "BaPd3Te2", "space_group": "C2/m", "property": "optical response and colour of a metal", "method": {"name": "r²SCAN", "program": "dft", "known_error": "In our tests on 21 metals, its reflectance near 633 nm missed the measured one by 4 percentage points in the median, but by 19 to 28 in copper, TiN and AuAl₂, and in an earlier test by 38 in VN."}, "notes": ["The spectrum is that of independent particles, without local fields or spin–orbit coupling. The free electrons' damping isn't calculated, but taken as 0.1 eV. The transitions between bands are smeared by 0.1 eV, and their lifetimes, which would smooth peaks and dips, are left out.", "A reflectance is a flat surface's at normal incidence, and the colour is that of its mirror reflection in daylight. They and ε are means over polarisations. The film is free-standing and has that mean ε, and the sunlight is AM1.5G. The sphere is far smaller than the wavelength, and a value for a range is a mean over photon energy. The dip is the lowest clear local minimum from 390 to 750 nm, and its place is only rough.", "The lowest plasmon is taken as the first energy at which ε₁ rises through zero with an ε₂ under 2, or under 5 if that zero is sharp. The strongest peak of energy loss can lie far higher. Over 8 eV ε₁ often grazes zero, so the plasmon can be many eV wide, and another zero could have counted. Its energy hasn't been tested against measurement."], "values": {"unscreened_plasma_energy_of_free_electrons_eV": 2.83, "least_unscreened_plasma_energy_over_polarisations_eV": 1.93, "polarisation_of_plasmon_and_onset": "in the direction in which the crystal conducts best", "lowest_plasmon_eV": 11.69, "interband_onset_eV": null, "reflectance_percent": {"450 nm": 34, "550 nm": 34, "633 nm": 27, "650 nm": 26}, "permittivity_at_633_nm": {"ε1": 7.6, "ε2": 5.1}, "dip_in_reflectance": {"wavelength_nm": 740, "reflectance_percent": 20}, "interband_ε2": {"0.5 eV": 49, "0.75 eV": 22, "1 eV": 12, "1.25 eV": 6.6, "1.5 eV": 3.9, "2 eV": 5.5, "3 eV": 8.7, "5 eV": 6.4}, "colour_CIELAB": {"L*": 64, "a*": -6, "b*": -2, "C*": 6}, "sunlight_absorbed_by_an_opaque_piece_percent": 59, "daylight_through_a_10_nm_film_percent": 45, "width_of_hyperbolic_range_eV": 0.0, "absorption_of_a_small_sphere_in_water_um2_per_um3": {"400 to 700 nm": 13, "700 to 1350 nm": 14}, "mean_interband_ε2_from_800_to_2500_nm": 16}, "structure": {"cell": {"a": 16.993, "b": 4.592, "c": 8.318, "beta": 115.26}, "sites": [["Ba", "4i", 0.1388, 0, 0.0755], ["Pd", "4i", 0.0561, 0, 0.4055], ["Pd", "4i", 0.3084, 0, 0.5838], ["Pd", "4i", 0.3927, 0, 0.3695], ["Te", "4i", 0.1962, 0, 0.7188], ["Te", "4i", 0.485, 0, 0.7644]], "relaxed_in": "r²SCAN", "starting_structure": "a calculated one from the Alexandria database"}, "ground_state": {"method": "r²SCAN", "program": "dft", "energy_above_hull_meV_per_atom": 104, "magnetic_order": "none"}, "notes_on_the_results": {"notes": ["The free electrons' plasma energy is 2.83 eV (3.8 along b, 2.4 at 8° from a and 1.9 nearly perpendicular to the ab plane). The plasmon is given for light polarised in the direction in which the crystal conducts best. That polarisation's ε₁ first rises through zero at 1.55 eV, but with an ε₂ of 4.0 that is too damped to count as a plasmon. With such a loss a zero counts only if its width is under a fifth of its energy, and this one's width is 0.48 eV. The lowest zero that is sharp, or has little loss, is the plasmon at 11.69 eV.", "Up to 8 eV, the mean ε₂ of the transitions between bands has a local peak of 9.7 at 2.4 eV. For light polarised in the direction in which the crystal conducts best, the ε₂ of the transitions between bands is already over 1 at 0.3 eV, the lowest energy that is looked at, so no onset is given. A clear window, in which it stays under 1 just above the plasmon, is looked for only where the plasmon lies under 5 eV.", "At 633 nm, depending on the polarisation, the reflectance runs from 24 to 32%, a contrast of 7 points by the unrounded values.", "Between 0.5 and 5 eV, a small sphere of it in water absorbs with its most prominent peak at 1.41 eV, where its cross-section for each volume is 26 μm² per μm³ and ε is −2.8 + 4.5i for the polarisation that absorbs most. By 5 eV that cross-section has risen further, to 53. The sphere's plasmon needs ε₁ near −3.5 and a small ε₂.", "From 7.06 eV to 7.67 eV, ε₁ is negative for one polarisation and positive for another, and that is the widest of several such stretches. But to count as hyperbolic it has to be larger in size than ε₂ in both, and no such range is 0.05 eV wide. Within that stretch it comes nearest at 7.23 eV, where ε is −0.44 + 5.5i at 12° from c and 0.48 + 6.0i at 13° from a."]}, "run_times": {"this_property": ["r²SCAN single point with independent-particle optics (12 atoms, 240 k-points, 220 bands, k·p interpolation between the k-points): 2.0 min on 16 vCPUs (Intel Xeon)."]}}